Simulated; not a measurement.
{"formula": "CeCuMgS3", "space_group": "P2_1/m", "property": "electric field gradients and quadrupole couplings", "method": {"name": "r²SCAN", "program": "dft", "known_error": "In our tests on 74 crystals, none a known magnet or with a U, 83 quadrupole couplings lay typically 10% from the measured ones, but small ones can be far off, and in four salts with nearly degenerate d orbitals Fe's Mössbauer splittings were mostly 1.6 to 3 times too large."}, "notes": ["The gradients are for atoms at rest. Vzz is the tensor's principal value of largest size. A coupling is the size of eQVzz/h, for the isotope's tabulated quadrupole moment Q (Stone, IAEA, INDC(NDS)-0833, 2021). A site's number counts its element's sites in the structure's order.", "Spin–orbit coupling is left out, which can move the gradients at and beside Ce. In our tests it moved some heavy elements' by next to nothing, and Bi's in Bi₂Se₃ by over half.", "The gradients are those of the magnetic state, whose order, uneven filling of the orbitals or slight distortion can give a site a gradient or an asymmetry that the structure's symmetry forbids. Where it makes a site's atoms differ, the largest is given. An NQR line leaves out the hyperfine field of that order, which would split it.", "The remaining notes are on the crystal's structure and ground state.", "r²SCAN leaves the 4f electron of trivalent Ce at the Fermi level, which can make an insulator a metal. A partly filled 4f shell has several states in r²SCAN, and a calculation can end in one that is up to 0.1 eV per atom above the lowest.", "Beside the open 4f shell of trivalent Ce, Eu or Yb, the gap in r²SCAN usually opens at the 4f levels, and was 4 to 8 times too narrow in our tests on five oxides.", "r²SCAN can choose the wrong magnetic order, or give one to a crystal that really has none."], "caution": "Some of these results are doubtful; see the notes after them.", "values": {"sites": {"Ce": {"Vzz_1e21_V_per_m2": null}, "Cu": {"Vzz_1e21_V_per_m2": 0.64, "asymmetry": 0.14, "Vzz_axis": "along c (towards a neighbouring S)", "isotope": "63Cu", "quadrupole_coupling_size_MHz": 3.41, "highest_NQR_line_MHz": 1.71}, "Mg": {"Vzz_1e21_V_per_m2": -0.49, "asymmetry": 0.38, "isotope": "25Mg", "quadrupole_coupling_size_MHz": 2.36, "highest_NQR_line_MHz": 0.691}, "S1": {"Vzz_1e21_V_per_m2": 2.95, "asymmetry": 0.19, "isotope": "33S", "quadrupole_coupling_size_MHz": 4.95, "highest_NQR_line_MHz": 2.49}, "S2": {"Vzz_1e21_V_per_m2": -1.96, "asymmetry": 0.26, "isotope": "33S", "quadrupole_coupling_size_MHz": 3.28, "highest_NQR_line_MHz": 1.66}, "S3": {"Vzz_1e21_V_per_m2": -3.69, "asymmetry": 0.59, "isotope": "33S", "quadrupole_coupling_size_MHz": 6.18, "highest_NQR_line_MHz": 3.27}}}, "structure": {"cell": {"a": 7.719, "b": 3.818, "c": 8.348, "beta": 103.67}, "sites": [["Ce", "2e", 0.1914, 0.25, 0.2397], ["Cu", "2e", 0.0851, 0.25, 0.585], ["Mg", "2e", 0.6614, 0.25, 0.155], ["S", "2e", 0.1011, 0.25, 0.864], ["S", "2e", 0.567, 0.25, 0.8416], ["S", "2e", 0.7665, 0.25, 0.4818]], "relaxed_in": "r²SCAN", "starting_structure": "a calculated one from the Alexandria database"}, "ground_state": {"method": "r²SCAN", "program": "dft", "energy_above_hull_meV_per_atom": 37, "magnetic_order": "ferromagnetic", "kind_of_order_is_decided_in_this_method": false}, "notes_on_the_results": {"notes": ["In 10²¹ V/m², Vzz comes out as −7.39 (asymmetry 0.95) at Ce. That isn't given as a value, since the f shell may be partly filled, and this calculation can't be relied on for which of its orbitals are filled.", "By Löwdin's projections, Cu's d orbitals hold 9.78 electrons, and dxy + dx²−y² − (dxz + dyz)/2 − dz² is +0.02, with z along the axis of Vzz. These counts move charge from anions to cations, so they compare only between sites with like neighbours, and to about 0.03 electron. A positive imbalance makes Vzz more positive, but uneven p orbitals, which aren't counted, often outweigh it.", "Where the asymmetry is near 1, Vzz's sign and axis say little.", "The remaining notes are on the crystal's structure and ground state.", "The magnetic order is undecided, since the lowest states are too close to rank with confidence.", "The gap depends on the order: in r²SCAN and on the same k-points, another state, with opposed spins and no net moment, has a gap that is 0.10 eV wider.", "A distortion to a lower symmetry shifts atoms by up to 0.02 Å, which is averaged out in the structure that is given."]}, "run_times": {"this_property": ["r²SCAN single point with electric field gradients (24 atoms, 80 k-points, spin-polarised): 7.6 min on 16 vCPUs (Intel Xeon).", "r²SCAN single point (24 atoms, 80 k-points, spin-polarised): 7.9 min on 16 vCPUs (Intel Xeon).", "Together these used 4.1 vCPU-hours."]}}